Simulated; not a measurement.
{"material": "Si/Si₀.₃₄₃₇₅Ge₀.₆₅₆₂₅ on Si₀.₅Ge₀.₅(001)", "family": "junctions of silicon, germanium and tin", "design": {"substrate": "Si0.5Ge0.5", "face": "001", "first": "Si", "second": "Si0.34375Ge0.65625"}, "junction": "Si/Si₀.₃₄₃₇₅Ge₀.₆₅₆₂₅ on Si₀.₅Ge₀.₅(001)", "substrate": "Si0.5Ge0.5", "face": "001", "method": "VASP. Each layer is strained to the substrate's lattice and relaxed in r²SCAN+rVV10. Its band edges are HSE06's, plus the shift that spin–orbit coupling gives the valence edge in r²SCAN. A superlattice of the two, relaxed in r²SCAN, lines them up. An alloy's conduction edge is the centre of its lowest unfolded valley. Its valence edge comes from the centre of its cell's three top levels, split again by the standard three-band formula, with its parents' calculated splitting under this strain and the cell's own strength of spin–orbit coupling.", "check_against_measurements": {"summary": "Against 19 measured junctions on (001), the barrier for holes missed by 0.10 eV on average, which passed narrowly. Most were measured by only one laboratory each, 17 have pure silicon as one side, and only three differ in tin, by up to 10%. The four barriers for electrons all join silicon to alloys with at most 35% germanium, so those in germanium-rich or tin alloys are unchecked, as are junctions of germanium with its tin alloys, the (110) face and the gaps.", "properties": {"barrier for holes": {"bar": "met", "least_change_taken_as_resolved": "0.2 eV"}, "barrier for electrons": {"bar": "missed, with only four measured junctions against the six needed, though those were 0.05 eV off on average", "least_change_taken_as_resolved": "0.2 eV"}}}, "limits": "The atoms are at rest and the interfaces abrupt. Each layer is taken as coherent and uniform, whether or not it could be grown so. This method's gaps are mostly too small, by up to about 0.3 eV in cubic III–V compounds, 0.5 in cubic II–VI ones and 0.9 in ZnO, so it can close a narrow gap that is really open. Against the centre of the top levels in cells of 256 atoms, in r²SCAN without spin–orbit coupling, an alloy's valence edge was mostly within 0.04 eV, but up to 0.12 too low in alloys of very unlike anions, whose highest, partly localised level lay up to 0.18 above it. The small cell also mixes the valleys, so the conduction edge can lie 0.3 eV above the cell's lowest level, and is then uncertain by about 0.1.", "definition": "A barrier is the step in energy that a carrier meets in passing from the first layer into the second, as the mean of the superlattice's two interfaces. For electrons it is the second layer's conduction edge less the first's, and for holes the first layer's valence edge less the second's.", "barriers_eV": {"HSE06": {"electrons": 0.548, "holes": -0.36}, "HSE06 with spin–orbit coupling": {"electrons": 0.548, "holes": -0.43}}, "alignment_as_calculated": "of type II, with electrons in the first layer and holes in the second, whose edges lie 0.36 eV apart", "first_layer": {"material": "Si", "cell": "four atoms", "unstrained_a_by_Vegards_law_A": 5.432, "mean_strain_in_plane_percent": 2.01, "strain_along_growth_axis_percent": -1.54, "mean_tensile_stress_in_plane_GPa": 3.5, "mean_bond_lengths_A": {"Si–Si": 2.372}, "band_gap_eV": {"HSE06": 0.794, "HSE06 with spin–orbit coupling": 0.793}, "HSE06_valleys_above_conduction_edge_eV": {"Δ": [0.33, 0.33, -0.0], "X": [0.47, 0.47, 0.18], "L": [1.13, 1.13, 1.13, 1.13], "Γ": [2.26]}, "r2SCAN_splitting_of_top_two_valence_bands_eV": 0.239, "structure_before_relaxing": {"cell_A": [[3.918, 0.0, 0.0], [0.0, 3.918, 0.0], [0.0, 0.0, 5.332]], "symbols": ["Si", "Si", "Si", "Si"], "positions_A": [[0.0, 0.0, 0.666], [1.959, 0.0, 1.999], [1.959, 1.959, 3.332], [0.0, 1.959, 4.665]]}, "structure_after_relaxing": {"cell_A": [[3.918, 0.0, 0.0], [0.0, 3.918, 0.0], [0.0, 0.0, 5.348]], "symbols": ["Si", "Si", "Si", "Si"], "positions_A": [[-0.0, 0.0, 0.669], [1.959, -0.0, 2.006], [1.959, 1.959, 3.343], [0.0, 1.959, 4.68]]}}, "second_layer": {"material": "Si0.34375Ge0.65625", "cell": "one special quasirandom structure of 32 atoms", "unstrained_a_by_Vegards_law_A": 5.575, "mean_strain_in_plane_percent": -0.61, "strain_along_growth_axis_percent": 0.22, "mean_tensile_stress_in_plane_GPa": -0.8, "mean_bond_lengths_A": {"Ge–Ge": 2.432, "Si–Ge": 2.395, "Si–Si": 2.357}, "band_gap_eV": {"HSE06": 0.982, "HSE06 with spin–orbit coupling": 0.911}, "HSE06_valleys_above_conduction_edge_eV": {"Δ": [0.0, 0.0, 0.05], "X": [0.13, 0.11, 0.15], "L": [0.28, 0.26, 0.24, 0.27], "Γ": [1.07]}, "splitting_of_top_two_valence_bands_from_its_parents_under_this_strain_eV": 0.051, "small_cells_own_highest_level_above_the_valence_edge_eV": -0.0, "structure_before_relaxing": {"cell_A": [[7.836, 0.0, 0.0], [0.0, 7.836, 0.0], [0.0, 0.0, 11.214]], "symbols": ["Ge", "Ge", "Ge", "Si", "Si", "Ge", "Ge", "Ge", "Ge", "Ge", "Si", "Ge", "Si", "Si", "Si", "Ge", "Ge", "Ge", "Ge", "Ge", "Si", "Si", "Ge", "Ge", "Ge", "Si", "Si", "Ge", "Ge", "Ge", "Si", "Ge"], "positions_A": [[0.0, 0.0, 0.701], [1.959, 0.0, 2.103], [1.959, 1.959, 3.504], [0.0, 1.959, 4.906], [0.0, 0.0, 6.308], [1.959, 0.0, 7.71], [1.959, 1.959, 9.112], [0.0, 1.959, 10.513], [0.0, 3.918, 0.701], [1.959, 3.918, 2.103], [1.959, 5.877, 3.504], [0.0, 5.877, 4.906], [0.0, 3.918, 6.308], [1.959, 3.918, 7.71], [1.959, 5.877, 9.112], [0.0, 5.877, 10.513], [3.918, 0.0, 0.701], [5.877, 0.0, 2.103], [5.877, 1.959, 3.504], [3.918, 1.959, 4.906], [3.918, 0.0, 6.308], [5.877, 0.0, 7.71], [5.877, 1.959, 9.112], [3.918, 1.959, 10.513], [3.918, 3.918, 0.701], [5.877, 3.918, 2.103], [5.877, 5.877, 3.504], [3.918, 5.877, 4.906], [3.918, 3.918, 6.308], [5.877, 3.918, 7.71], [5.877, 5.877, 9.112], [3.918, 5.877, 10.513]]}, "structure_after_relaxing": {"cell_A": [[7.836, 0.0, 0.0], [0.0, 7.836, 0.0], [0.0, 0.0, 11.175]], "symbols": ["Ge", "Ge", "Ge", "Si", "Si", "Ge", "Ge", "Ge", "Ge", "Ge", "Si", "Ge", "Si", "Si", "Si", "Ge", "Ge", "Ge", "Ge", "Ge", "Si", "Si", "Ge", "Ge", "Ge", "Si", "Si", "Ge", "Ge", "Ge", "Si", "Ge"], "positions_A": [[0.004, -0.017, 0.692], [1.952, -0.028, 2.124], [1.929, 1.951, 3.538], [-0.004, 1.961, 4.949], [-0.027, 0.009, 6.28], [1.955, -0.026, 7.649], [1.955, 1.987, 9.047], [-0.005, 1.961, 10.478], [-0.031, 3.937, 0.716], [1.956, 3.945, 2.129], [1.955, 5.883, 3.517], [-0.003, 5.873, 4.895], [0.023, 3.908, 6.285], [1.929, 3.945, 7.67], [1.95, 5.853, 9.04], [-0.004, 5.877, 10.418], [3.914, -0.013, 0.697], [5.884, -0.027, 2.123], [5.908, 1.986, 3.516], [3.923, 1.936, 4.929], [3.946, -0.016, 6.3], [5.882, -0.027, 7.648], [5.88, 1.928, 9.041], [3.921, 1.965, 10.473], [3.949, 3.933, 0.721], [5.881, 3.945, 2.129], [5.882, 5.853, 3.496], [3.923, 5.9, 4.872], [3.892, 3.934, 6.307], [5.907, 3.944, 7.671], [5.884, 5.904, 9.034], [3.921, 5.872, 10.412]]}}, "superlattice_before_relaxing": {"cell_A": [[7.836, 0.0, 0.0], [0.0, 7.836, 0.0], [0.0, 0.0, 32.807]], "symbols": ["Si", "Si", "Si", "Si", "Si", "Si", "Si", "Si", "Si", "Si", "Si", "Si", "Si", "Si", "Si", "Si", "Si", "Si", "Si", "Si", "Si", "Si", "Si", "Si", "Si", "Si", "Si", "Si", "Si", "Si", "Si", "Si", "Si", "Si", "Si", "Si", "Si", "Si", "Si", "Si", "Si", "Si", "Si", "Si", "Si", "Si", "Si", "Si", "Ge", "Ge", "Ge", "Si", "Si", "Ge", "Ge", "Ge", "Ge", "Ge", "Si", "Ge", "Si", "Si", "Si", "Ge", "Ge", "Ge", "Ge", "Ge", "Si", "Si", "Ge", "Ge", "Ge", "Si", "Si", "Ge", "Ge", "Ge", "Si", "Ge", "Ge", "Ge", "Ge", "Si", "Ge", "Ge", "Si", "Ge", "Ge", "Ge", "Ge", "Ge", "Ge", "Si", "Si", "Ge"], "positions_A": [[0.0, 0.0, 0.669], [1.959, 0.0, 2.006], [1.959, 1.959, 3.343], [0.0, 1.959, 4.68], [0.0, 0.0, 6.017], [1.959, 0.0, 7.354], [1.959, 1.959, 8.691], [0.0, 1.959, 10.028], [0.0, 0.0, 11.365], [1.959, 0.0, 12.702], [1.959, 1.959, 14.039], [0.0, 1.959, 15.377], [0.0, 3.918, 0.669], [1.959, 3.918, 2.006], [1.959, 5.877, 3.343], [0.0, 5.877, 4.68], [0.0, 3.918, 6.017], [1.959, 3.918, 7.354], [1.959, 5.877, 8.691], [0.0, 5.877, 10.028], [0.0, 3.918, 11.365], [1.959, 3.918, 12.702], [1.959, 5.877, 14.039], [0.0, 5.877, 15.377], [3.918, 0.0, 0.669], [5.877, 0.0, 2.006], [5.877, 1.959, 3.343], [3.918, 1.959, 4.68], [3.918, 0.0, 6.017], [5.877, 0.0, 7.354], [5.877, 1.959, 8.691], [3.918, 1.959, 10.028], [3.918, 0.0, 11.365], [5.877, 0.0, 12.702], [5.877, 1.959, 14.039], [3.918, 1.959, 15.377], [3.918, 3.918, 0.669], [5.877, 3.918, 2.006], [5.877, 5.877, 3.343], [3.918, 5.877, 4.68], [3.918, 3.918, 6.017], [5.877, 3.918, 7.354], [5.877, 5.877, 8.691], [3.918, 5.877, 10.028], [3.918, 3.918, 11.365], [5.877, 3.918, 12.702], [5.877, 5.877, 14.039], [3.918, 5.877, 15.377], [0.004, 7.819, 16.737], [1.952, 7.808, 18.169], [1.929, 1.951, 19.583], [7.832, 1.961, 20.994], [7.809, 0.009, 22.325], [1.955, 7.81, 23.694], [1.955, 1.987, 25.092], [7.832, 1.961, 26.523], [7.806, 3.937, 16.761], [1.956, 3.945, 18.174], [1.955, 5.883, 19.562], [7.833, 5.873, 20.94], [0.023, 3.908, 22.33], [1.929, 3.945, 23.715], [1.95, 5.853, 25.085], [7.832, 5.877, 26.463], [3.914, 7.823, 16.742], [5.884, 7.809, 18.168], [5.908, 1.986, 19.561], [3.923, 1.936, 20.974], [3.946, 7.82, 22.345], [5.882, 7.809, 23.693], [5.88, 1.928, 25.086], [3.921, 1.965, 26.518], [3.949, 3.933, 16.766], [5.881, 3.945, 18.174], [5.882, 5.853, 19.541], [3.923, 5.9, 20.917], [3.892, 3.934, 22.352], [5.907, 3.944, 23.716], [5.884, 5.904, 25.079], [3.921, 5.872, 26.457], [0.004, 7.819, 27.911], [1.952, 7.808, 29.343], [1.929, 1.951, 30.758], [7.832, 1.961, 32.168], [7.806, 3.937, 27.935], [1.956, 3.945, 29.348], [1.955, 5.883, 30.737], [7.833, 5.873, 32.114], [3.914, 7.823, 27.916], [5.884, 7.809, 29.342], [5.908, 1.986, 30.736], [3.923, 1.936, 32.148], [3.949, 3.933, 27.941], [5.881, 3.945, 29.349], [5.882, 5.853, 30.715], [3.923, 5.9, 32.091]]}, "superlattice_after_relaxing": {"cell_A": [[7.836, 0.0, 0.0], [0.0, 7.836, 0.0], [0.0, 0.0, 32.807]], "symbols": ["Si", "Si", "Si", "Si", "Si", "Si", "Si", "Si", "Si", "Si", "Si", "Si", "Si", "Si", "Si", "Si", "Si", "Si", "Si", "Si", "Si", "Si", "Si", "Si", "Si", "Si", "Si", "Si", "Si", "Si", "Si", "Si", "Si", "Si", "Si", "Si", "Si", "Si", "Si", "Si", "Si", "Si", "Si", "Si", "Si", "Si", "Si", "Si", "Ge", "Ge", "Ge", "Si", "Si", "Ge", "Ge", "Ge", "Ge", "Ge", "Si", "Ge", "Si", "Si", "Si", "Ge", "Ge", "Ge", "Ge", "Ge", "Si", "Si", "Ge", "Ge", "Ge", "Si", "Si", "Ge", "Ge", "Ge", "Si", "Ge", "Ge", "Ge", "Ge", "Si", "Ge", "Ge", "Si", "Ge", "Ge", "Ge", "Ge", "Ge", "Ge", "Si", "Si", "Ge"], "positions_A": [[-0.006, 0.016, 0.677], [1.954, -0.002, 2.015], [1.959, 1.957, 3.354], [0.001, 1.958, 4.69], [0.0, 0.001, 6.026], [1.96, 0.0, 7.359], [1.959, 1.959, 8.693], [0.001, 1.959, 10.028], [0.002, 0.001, 11.366], [1.96, 0.002, 12.707], [1.961, 1.967, 14.042], [-0.004, 1.967, 15.363], [-0.001, 3.901, 0.688], [1.956, 3.919, 2.025], [1.955, 5.879, 3.356], [0.001, 5.878, 4.694], [0.001, 3.918, 6.025], [1.959, 3.918, 7.359], [1.959, 5.878, 8.693], [0.001, 5.878, 10.029], [0.001, 3.918, 11.362], [1.961, 3.916, 12.694], [1.963, 5.87, 14.033], [-0.004, 5.869, 15.347], [3.924, -0.008, 0.7], [5.882, -0.002, 2.026], [5.878, 1.959, 3.357], [3.917, 1.958, 4.689], [3.918, -0.0, 6.024], [5.877, 0.0, 7.359], [5.877, 1.959, 8.694], [3.917, 1.958, 10.027], [3.916, 0.001, 11.364], [5.876, 0.002, 12.696], [5.876, 1.961, 14.032], [3.923, 1.965, 15.369], [3.918, 3.925, 0.708], [5.88, 3.919, 2.027], [5.881, 5.877, 3.36], [3.917, 5.878, 4.688], [3.918, 3.919, 6.023], [5.877, 3.918, 7.359], [5.877, 5.878, 8.694], [3.917, 5.878, 10.028], [3.918, 3.917, 11.359], [5.876, 3.916, 12.693], [5.874, 5.876, 14.023], [3.923, 5.871, 15.363], [-0.002, 7.829, 16.715], [1.948, 7.815, 18.16], [1.928, 1.949, 19.587], [7.832, 1.961, 20.996], [7.808, 0.007, 22.321], [1.955, 7.809, 23.689], [1.954, 1.986, 25.087], [7.832, 1.959, 26.52], [7.811, 3.927, 16.752], [1.955, 3.938, 18.179], [1.954, 5.886, 19.553], [7.833, 5.874, 20.933], [0.024, 3.91, 22.326], [1.928, 3.946, 23.711], [1.95, 5.853, 25.079], [7.832, 5.878, 26.458], [3.921, 7.834, 16.736], [5.888, 7.816, 18.167], [5.91, 1.987, 19.565], [3.924, 1.935, 20.974], [3.947, 7.818, 22.342], [5.882, 7.808, 23.689], [5.88, 1.927, 25.081], [3.921, 1.964, 26.513], [3.945, 3.921, 16.763], [5.883, 3.938, 18.169], [5.884, 5.852, 19.531], [3.923, 5.901, 20.909], [3.892, 3.935, 22.348], [5.908, 3.945, 23.712], [5.885, 5.905, 25.074], [3.921, 5.873, 26.45], [0.005, 7.817, 27.913], [1.955, 7.805, 29.349], [1.932, 1.962, 30.749], [7.83, 1.964, 32.147], [7.804, 3.938, 27.929], [1.956, 3.947, 29.337], [1.959, 5.873, 30.737], [7.831, 5.871, 32.108], [3.912, 7.821, 27.912], [5.88, 7.807, 29.338], [5.904, 1.986, 30.725], [3.924, 1.962, 32.15], [3.95, 3.934, 27.933], [5.88, 3.948, 29.344], [5.876, 5.853, 30.714], [3.923, 5.873, 32.109]]}, "run_times": ["r²SCAN+rVV10 relaxation of a strained layer in VASP, 2 runs (4 to 32 atoms): 91 to 2,986 s each on 16 vCPUs (AMD EPYC).", "r²SCAN and HSE06 levels of a strained layer in VASP, 2 runs (4 to 32 atoms): 33 to 1,868 s each on 16 vCPUs (AMD EPYC).", "r²SCAN levels of a strained layer, without and with spin–orbit coupling, in VASP, 2 runs (4 to 32 atoms): 32 to 534 s each on 16 vCPUs (AMD EPYC).", "r²SCAN relaxation of the superlattice in VASP (96 atoms): 418 s on 60 vCPUs (AMD EPYC)."]}